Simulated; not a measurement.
{"series": "Ions by the loss of Cl from M(nBu)Cl2, in the gas", "what_changes": "the central atom, M", "about": "These values are gathered from the members' own records, and the series may have further members that aren't given here. A pair of members is compared in the methods that have both. The methods disagree on it if two put it in opposite orders, each by more than any stated margin, and it's otherwise too close to tell if one is within that margin. Signs are counted likewise. A percentage is null where the mean size is within the margin. Agreement between methods doesn't show that they're right.", "quantities": [{"quantity": "the threshold at 0 K of dissociative attachment, with the electron on what is lost, in eV", "methods_and_checks": ["A threshold is the least energy that an electron has to bring for the parts at rest, with no barrier or resonance calculated, and a negative one means that the step gives out energy. Single points in PySCF, in a triple-zeta basis with diffuse functions (quadruple zeta for CCSD(T)), on ωB97X-D3(BJ) structures, with a shared spin–orbit shift and, unless the value is vertical, zero-point energy. A member may never have been made. Each ion has the lowest form that any start reached. Other isomers weren't searched for, and may lie lower. Thresholds of attachment aren't checked against measurements."], "members": [{"member": "e⁻ + Al(nBu)Cl2 → Al(nBu)Cl + Cl⁻", "ωB97M-V": 1.64, "PBE0-D3(BJ)": 1.48, "r²SCAN-D4": 1.47, "B2GP-PLYP-D3(BJ)": 1.56, "CCSD(T)": 1.61}, {"member": "e⁻ + Si(nBu)Cl2 → Si(nBu)Cl + Cl⁻", "ωB97M-V": -0.32, "PBE0-D3(BJ)": 0.0, "r²SCAN-D4": 0.09, "B2GP-PLYP-D3(BJ)": -0.12, "CCSD(T)": -0.21}, {"member": "e⁻ + Sn(nBu)Cl2 → Sn(nBu)Cl + Cl⁻", "ωB97M-V": -1.03, "PBE0-D3(BJ)": -0.89, "r²SCAN-D4": -0.83, "B2GP-PLYP-D3(BJ)": -1.03, "CCSD(T)": -1.03}], "agreement": {"margin": 0.05, "all methods": {"on_each_member's_sign": {"agree": 2, "disagree": 1}, "on_each_pair's_order": {"agree": 3, "disagree": 0}}, "PBE0-D3(BJ) against ωB97M-V": {"on_each_member's_sign": {"agree": 2, "disagree": 0, "too_close_to_tell": 1}, "on_each_pair's_order": {"agree": 3, "disagree": 0}, "mean_difference": 0.1, "mean_absolute_difference_as_percent_of_the_mean_size": 20.7, "mean_absolute_difference_in_changes_between_members_as_percent_of_their_mean_size": 18.0}, "r²SCAN-D4 against ωB97M-V": {"on_each_member's_sign": {"agree": 2, "disagree": 1}, "on_each_pair's_order": {"agree": 3, "disagree": 0}, "mean_difference": 0.147, "mean_absolute_difference_as_percent_of_the_mean_size": 26.1, "mean_absolute_difference_in_changes_between_members_as_percent_of_their_mean_size": 21.7}, "B2GP-PLYP-D3(BJ) against ωB97M-V": {"on_each_member's_sign": {"agree": 3, "disagree": 0}, "on_each_pair's_order": {"agree": 3, "disagree": 0}, "mean_difference": 0.04, "mean_absolute_difference_as_percent_of_the_mean_size": 9.4, "mean_absolute_difference_in_changes_between_members_as_percent_of_their_mean_size": 10.5}, "CCSD(T) against ωB97M-V": {"on_each_member's_sign": {"agree": 3, "disagree": 0}, "on_each_pair's_order": {"agree": 3, "disagree": 0}, "mean_difference": 0.0267, "mean_absolute_difference_as_percent_of_the_mean_size": 4.7, "mean_absolute_difference_in_changes_between_members_as_percent_of_their_mean_size": 5.2}}}, {"quantity": "the threshold at 0 K of dissociative ionisation, in eV", "methods_and_checks": ["A threshold is the least energy that an electron has to bring for the parts at rest, with no barrier or resonance calculated, and a negative one means that the step gives out energy. Single points in PySCF, in a triple-zeta basis with diffuse functions (quadruple zeta for CCSD(T)), on ωB97X-D3(BJ) structures, with a shared spin–orbit shift and, unless the value is vertical, zero-point energy. A member may never have been made. Each ion has the lowest form that any start reached. Other isomers weren't searched for, and may lie lower. The check that follows covers only the members that are marked as within it. On 16 measured thresholds of dissociative ionisation (of halomethanes, three hydrides and three carbonyls), ωB97M-V is off by a mean of 0.25 eV (2.1%), which passes the limit of 3% that was set beforehand, as do its trends."], "members": [{"member": "e⁻ + Si(nBu)Cl2 → Si(nBu)Cl⁺ + Cl + 2 e⁻", "ωB97M-V": 11.24, "PBE0-D3(BJ)": 11.21, "r²SCAN-D4": 11.24, "B2GP-PLYP-D3(BJ)": 11.24, "CCSD(T)": 11.34}, {"member": "e⁻ + Sn(nBu)Cl2 → Sn(nBu)Cl⁺ + Cl + 2 e⁻", "ωB97M-V": 10.5, "PBE0-D3(BJ)": 10.41, "r²SCAN-D4": 10.45, "B2GP-PLYP-D3(BJ)": 10.4, "CCSD(T)": 10.52}], "agreement": {"margin": 0.05, "all methods": {"on_each_member's_sign": {"agree": 2, "disagree": 0}, "on_each_pair's_order": {"agree": 1, "disagree": 0}}, "PBE0-D3(BJ) against ωB97M-V": {"on_each_member's_sign": {"agree": 2, "disagree": 0}, "on_each_pair's_order": {"agree": 1, "disagree": 0}, "mean_difference": -0.06, "mean_absolute_difference_as_percent_of_the_mean_size": 0.6, "mean_absolute_difference_in_changes_between_members_as_percent_of_their_mean_size": 8.1}, "r²SCAN-D4 against ωB97M-V": {"on_each_member's_sign": {"agree": 2, "disagree": 0}, "on_each_pair's_order": {"agree": 1, "disagree": 0}, "mean_difference": -0.025, "mean_absolute_difference_as_percent_of_the_mean_size": 0.2, "mean_absolute_difference_in_changes_between_members_as_percent_of_their_mean_size": 6.8}, "B2GP-PLYP-D3(BJ) against ωB97M-V": {"on_each_member's_sign": {"agree": 2, "disagree": 0}, "on_each_pair's_order": {"agree": 1, "disagree": 0}, "mean_difference": -0.05, "mean_absolute_difference_as_percent_of_the_mean_size": 0.5, "mean_absolute_difference_in_changes_between_members_as_percent_of_their_mean_size": 13.5}, "CCSD(T) against ωB97M-V": {"on_each_member's_sign": {"agree": 2, "disagree": 0}, "on_each_pair's_order": {"agree": 1, "disagree": 0}, "mean_difference": 0.06, "mean_absolute_difference_as_percent_of_the_mean_size": 0.6, "mean_absolute_difference_in_changes_between_members_as_percent_of_their_mean_size": 10.8}}}, {"quantity": "the threshold at 0 K of dissociative attachment, with the electron on what remains, in eV", "methods_and_checks": ["A threshold is the least energy that an electron has to bring for the parts at rest, with no barrier or resonance calculated, and a negative one means that the step gives out energy. Single points in PySCF, in a triple-zeta basis with diffuse functions (quadruple zeta for CCSD(T)), on ωB97X-D3(BJ) structures, with a shared spin–orbit shift and, unless the value is vertical, zero-point energy. A member may never have been made. Each ion has the lowest form that any start reached. Other isomers weren't searched for, and may lie lower. Thresholds of attachment aren't checked against measurements."], "members": [{"member": "e⁻ + Si(nBu)Cl2 → Si(nBu)Cl⁻ + Cl", "ωB97M-V": 2.5, "PBE0-D3(BJ)": 2.56, "r²SCAN-D4": 2.62, "B2GP-PLYP-D3(BJ)": 2.53, "CCSD(T)": 2.42}, {"member": "e⁻ + Sn(nBu)Cl2 → Sn(nBu)Cl⁻ + Cl", "ωB97M-V": 1.36, "PBE0-D3(BJ)": 1.4, "r²SCAN-D4": 1.43, "B2GP-PLYP-D3(BJ)": 1.31, "CCSD(T)": 1.25}], "agreement": {"margin": 0.05, "all methods": {"on_each_member's_sign": {"agree": 2, "disagree": 0}, "on_each_pair's_order": {"agree": 1, "disagree": 0}}, "PBE0-D3(BJ) against ωB97M-V": {"on_each_member's_sign": {"agree": 2, "disagree": 0}, "on_each_pair's_order": {"agree": 1, "disagree": 0}, "mean_difference": 0.05, "mean_absolute_difference_as_percent_of_the_mean_size": 2.6, "mean_absolute_difference_in_changes_between_members_as_percent_of_their_mean_size": 1.8}, "r²SCAN-D4 against ωB97M-V": {"on_each_member's_sign": {"agree": 2, "disagree": 0}, "on_each_pair's_order": {"agree": 1, "disagree": 0}, "mean_difference": 0.095, "mean_absolute_difference_as_percent_of_the_mean_size": 4.9, "mean_absolute_difference_in_changes_between_members_as_percent_of_their_mean_size": 4.4}, "B2GP-PLYP-D3(BJ) against ωB97M-V": {"on_each_member's_sign": {"agree": 2, "disagree": 0}, "on_each_pair's_order": {"agree": 1, "disagree": 0}, "mean_difference": -0.01, "mean_absolute_difference_as_percent_of_the_mean_size": 2.1, "mean_absolute_difference_in_changes_between_members_as_percent_of_their_mean_size": 7.0}, "CCSD(T) against ωB97M-V": {"on_each_member's_sign": {"agree": 2, "disagree": 0}, "on_each_pair's_order": {"agree": 1, "disagree": 0}, "mean_difference": -0.095, "mean_absolute_difference_as_percent_of_the_mean_size": 4.9, "mean_absolute_difference_in_changes_between_members_as_percent_of_their_mean_size": 2.6}}}]}